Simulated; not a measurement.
{"property": "capture of carriers at a defect's level", "host": "monoclinic HfO₂", "formula": "HfO2", "space_group": "P2_1/c", "defect": "Sn on a site of Hf next to a vacancy of O", "symbol": "Sn_Hf–v_O", "level": "(0/-1)", "lies_on": "site 2 of O's 2 kinds (3 Hf at a mean 2.08 Å in the crystal)", "series": ["Capture at the levels of Sn_Hf–v_O in monoclinic HfO₂", "Capture at the (0/-1) level of Sn_Hf in monoclinic HfO₂, alone and with a neighbouring defect", "Capture at the (0/-1) level of v_O in monoclinic HfO₂, alone and with a neighbouring defect"], "method": "Every value is calculated by DFT, and not measured, in our plane-wave PAW DFT code. Each is under its method's name: the screened hybrid HSE06; DD-r²SCAN, which is r²SCAN with a share of 1/ε∞ = 0.22 of unscreened exact exchange; the middle-range hybrid HISS; or plain r²SCAN, whose gap is too narrow. The cell has 144 sites, on r²SCAN's lattice, with one mean-value k-point and smooth cutoffs centred on 510 eV (HSE06 and HISS) and 540 eV (DD-r²SCAN and r²SCAN). Each charge's start came from a search of many sites, shapes and spins in r²SCAN and HSE06, on an earlier build. HSE06 relaxed those starts. To find two states that a downhill path joins, one charge's structure is then given the other charge and relaxed. Each method relaxed both states at those spins, and followed each along the line through the minima, with closed shells kept unpolarised. Lower electronic states were searched for at both minima's structures, and not at the other points. The points take a looser SCF tolerance than the default, which moved a test's energy by under 0.2 meV. Where the carrier leaves its orbital on the defect, the difference of the two curves is extended as a straight line. Levels have Kumagai and Oba's correction (Phys. Rev. B 89, 195205), and count from that method's own band edges. The ions beyond the cell are added, as a second vibration that a point charge displaces, to the relaxation energies, Huang–Rhys factors, light, barriers and cross-sections. Cross-sections follow Alkauskas, Yan and Van de Walle (Phys. Rev. B 90, 075202), on each method's anharmonic curves. All take HSE06's electron–phonon coupling with the bands within 26 meV of the edge, uncorrected for the cell's charge, and a point charge's Sommerfeld factor at HSE06's harmonic mean mass. That analysis is by our own code. There is no spin–orbit coupling, dispersion term, vibrational entropy or narrowing of the gap by vibrations.", "lab_check": {"result": "This kind missed most of the marks that were set before it was compared with measurements. Only its levels passed. The figures are HSE06's, mostly for Si, Ge and GaN, and no gate oxide or silicon nitride was checked.", "levels": "Passed in HSE06 and DD-r²SCAN, and missed in the other two. 55 of 57 were found, and missed by 0.13 eV on average (10% of the gap), and by up to 0.67. DD-r²SCAN's missed by 0.13, HISS's by 0.18 and r²SCAN's by 0.28. Differences within a host missed by 0.14 eV, which is 90% of their mean size, though those over 0.2 eV had the right sign in 93% of pairs. The only three in oxides (Ga₂O₃ and ZnO) were all about 0.4 eV too shallow (34 to 71% of their depth). HSE06's gaps of GaN and AlN are 8% too narrow, and the other hybrids' 5 to 16% too wide. Oxides' gaps may be further off.", "relaxation_energies": "Missed. 20 were too large by 0.17 eV on average (53% of the measured mean), as an offset and not a factor, and the other hybrids' were larger still. In GaN about 0.07 eV of that comes from how the measured ones are defined. Changes within a host were good to 28%, and those over 0.1 eV had the right sign in 96% of pairs. Ten phonon energies were 37% too low, largely as they leave out the ions beyond the cell.", "light": "Missed. All 16 energies were too low, by 0.45 eV on average (17%; DD-r²SCAN's missed by 12% and HISS's by 11%) and by up to 1.3 in ZnO, though changes over 0.2 eV within a host all had the right sign. Ten widths in GaN were within 11% on average, but their order was unreliable.", "cross_sections": "Missed badly. 30 of 44 got a value. The 16 that release under three times their relaxation energy were off by a median factor of 10, and by up to 10⁵. The other 14 were off by a median factor of about 6,000, and by up to 10¹⁰ or more, nearly all too low, as were all 7 at attractive centres.", "barriers": "Missed. The cross-sections' own had a value for only 11, which missed by 0.02 eV on average, or as much as their size. Of the 16 classical barriers on the curves, 8 were under 0.1 eV, and the rest were 0.12 to 2.3 eV. So a high barrier or a small cross-section here doesn't show that the real capture is slow."}, "known_error": "A random sample, of 69 levels of 25 defects, was repeated in HSE06 in a cell about twice as large, at one k-point. In gaps over 2 eV the levels moved by 0.3% of the gap on average, the relaxation energies by 1.5% of their mean and the barriers by 5% of theirs. In narrower gaps those were 1.3%, 7% and 27%, the last mostly in a few cases. Cross-sections typically moved under twofold, but at worst by over 10⁵ (in Ge). By the later, fuller set of those repeats, about one in nine distances between the minima, and one in seven Huang–Rhys factors, moved by 10% or more. Searching 26 crossings in all coordinates changed their barriers by about 20% of their mean, and lowered 5 by over 0.1 eV. In a small cell, VASP's HSE06 repeated 172 sums of the two relaxation energies to 0.3% of their mean in the wider gaps, and to 0.5% in the narrower. In one more it ended in another electronic state, and was 55% higher. A barrier that rests on an extended curve is rough. Searching 61 defects again, with three times the random moves, found a lower state at 7 of their 183 stable charges (4%).", "definitions": "Q is the mass-weighted distance along the straight line from the higher charge's minimum (x = 0) to the lower's (x = 1). A charge's relaxation energy is its energy at the other's structure above its own minimum. Its phonon energy is from the cell's curvature along Q about that minimum, and its Huang–Rhys factor counts the phonons in its relaxation. A barrier on the curves is the least classical energy at which the two states meet, with the carrier at its band's edge. Tunnelling or a crossing off the line can make a real activation energy far lower, and a repulsive centre's field adds to it. Marcus's is (released − λ)²/4λ, for the mean relaxation energy λ, where the two are within twofold. A capture is inverted if it releases more than the final charge's relaxation energy. Light's energies are vertical ones, between the level and that band's edge. They're given where they lie in the gap and both charges keep the carrier on the defect, and don't show that it glows. A width is at half height, for a Gaussian. It takes one vibration along the line for all those in the cell, and so is narrower than they would give wherever soft and stiff ones both take part. A cross-section is for direct capture by many phonons alone, into one final structure, and is the coefficient over √(3kT/m), with the density-of-states mass. It leaves out capture through excited or hydrogen-like states, other vibrations, Auger capture and light, so a real one can be far larger. The carrier is taken to be in its band, though many oxides trap holes by themselves. A host's atom between the sites, with an empty site beside it, has sometimes just swung aside by about 1 Å, with its bonds whole. A small v is a vacancy.", "notes_with_values_in_HSE06_unless_they_name_another_method": ["In this host HSE06 traps a hole with no defect, about 0.11 eV from its band's edge. So a defect binds one only by as much as its level is deeper than that."], "band_gap_eV": {"HSE06": 5.72, "DD-r²SCAN": 6.58, "HISS": 6.58, "r²SCAN": 4.59}, "level_above_valence_band_eV": {"HSE06": 4.69, "DD-r²SCAN": 5.17, "HISS": 5.36, "r²SCAN": 3.93}, "distance_between_the_minima_u½Å": {"HSE06": 3.39, "DD-r²SCAN": 3.59, "HISS": 3.62, "r²SCAN": 3.1}, "longest_move_of_an_atom_Å": {"HSE06": 0.35, "DD-r²SCAN": 0.37, "HISS": 0.38, "r²SCAN": 0.33}, "part_of_each_relaxation_energy_from_ions_beyond_the_cell_eV": 0.28, "states": [{"charge": 0, "net_spin_μB": 0, "structure_in_HSE06": "One Sn lies 0.43 Å from a 7-fold site of Hf, with 5 O at 2.11 to 2.34 Å. A 3-fold site of O is empty, 1.62 Å from the Sn.", "relaxation_energy_eV": {"HSE06": 0.95, "DD-r²SCAN": 1.03, "HISS": 1.06, "r²SCAN": 0.88}, "phonon_energy_meV": {"HSE06": 26, "DD-r²SCAN": 27, "HISS": 27, "r²SCAN": 26}, "Huang_Rhys_factor": {"HSE06": 29.0, "DD-r²SCAN": 31.0, "HISS": 32.0, "r²SCAN": 27.0}}, {"charge": -1, "net_spin_μB": 1, "structure_in_HSE06": "One Sn lies 0.62 Å from a 7-fold site of Hf, with 4 O at 2.12 to 2.52 Å. A 3-fold site of O is empty, 1.44 Å from the Sn.", "relaxation_is_a_rough_one_from_an_extended_curve_in": "r²SCAN", "relaxation_energy_eV": {"HSE06": 1.01, "DD-r²SCAN": 1.11, "HISS": 1.17, "r²SCAN": 0.89}, "phonon_energy_meV": {"HSE06": 24, "DD-r²SCAN": 24, "HISS": 24, "r²SCAN": 24}, "Huang_Rhys_factor": {"HSE06": 34.0, "DD-r²SCAN": 38.0, "HISS": 40.0, "r²SCAN": 29.0}}], "electron_capture": {"reaction": "Sn_Hf–v_O(0) + e⁻ → Sn_Hf–v_O(-1)", "centre": "neutral", "energy_released_eV": {"HSE06": 1.03, "DD-r²SCAN": 1.41, "HISS": 1.22, "r²SCAN": 0.66}, "barrier_rests_on_an_extended_curve_in": "DD-r²SCAN and r²SCAN", "barrier_on_the_curves_eV": {"HSE06": 0.0, "DD-r²SCAN": 0.03, "HISS": 0.0, "r²SCAN": 0.02}, "Marcus's_barrier_eV": {"HSE06": 0.0, "DD-r²SCAN": 0.03, "HISS": 0.0, "r²SCAN": 0.02}, "emitted_light_eV": {"DD-r²SCAN": 0.29}, "absorbed_light_that_frees_the_carrier_eV": {"HSE06": 1.98, "DD-r²SCAN": 2.44, "HISS": 2.28, "r²SCAN": 1.54}, "doubts_on_the_cross_section": "A value over 2.7e-14 cm² passes what s-wave scattering allows at 300 K, so it only shows that the capture is very fast.", "direct_multiphonon_cross_section_at_300_K_cm²": {"HSE06": 4.4e-14, "DD-r²SCAN": 2.4e-14, "HISS": 4.7e-14, "r²SCAN": 1.9e-14}, "its_range_among_the_hybrids_in_decades": 0.3, "in_HSE06": {"coupling_eV_per_u½Å": 0.036, "coupling_taken_at": "Sn_Hf–v_O(-1)", "Sommerfeld_factor_at_300_K": 1.0, "coefficient_at_300_K_cm³_per_s": 4.1e-07, "cross_section_cm²": {"150 K": 7e-14, "450 K": 3.1e-14}, "its_activation_energy_near_300_K_eV": -0.02}}, "hole_capture": {"reaction": "Sn_Hf–v_O(-1) + h⁺ → Sn_Hf–v_O(0)", "centre": "attractive", "energy_released_eV": {"HSE06": 4.69, "DD-r²SCAN": 5.17, "HISS": 5.36, "r²SCAN": 3.93}, "barrier_on_the_curves_eV": {"HSE06": "over 2.5", "DD-r²SCAN": "over 2.5", "HISS": "over 2.5", "r²SCAN": "over 2.5"}, "Marcus's_barrier_eV": {"HSE06": "over 2.5", "DD-r²SCAN": "over 2.5", "HISS": "over 2.5", "r²SCAN": "over 2.5"}, "emitted_light_eV": {"HSE06": 3.74, "DD-r²SCAN": 4.14, "HISS": 4.3, "r²SCAN": 3.05}, "its_width_at_0_K_eV": {"HSE06": 0.44, "DD-r²SCAN": 0.45, "HISS": 0.45, "r²SCAN": 0.44}, "absorbed_light_that_frees_the_carrier_eV": {"HSE06": 5.71, "DD-r²SCAN": 6.29, "HISS": 6.53}, "doubts_on_the_cross_section": "In HSE06 the capture releases over three times its relaxation energy, where one vibration gives far too little, and other routes usually take over. An attractive centre often captures much faster through its hydrogen-like states.", "direct_multiphonon_cross_section_at_300_K_cm²": {"HSE06": "under 1e-24", "DD-r²SCAN": "under 1e-24", "HISS": "under 1e-24", "r²SCAN": "under 1e-24"}, "in_HSE06": {"coupling_eV_per_u½Å": 0.019, "coupling_taken_at": "Sn_Hf–v_O(0)", "Sommerfeld_factor_at_300_K": 15.0}}, "agreement_between_methods": {"the_level_lies": {"in the gap's upper half": "HSE06, DD-r²SCAN, HISS and r²SCAN"}, "the_lower_barrier_on_the_curves_is": {"the electron's": "HSE06, DD-r²SCAN, HISS and r²SCAN"}, "the_electron's_capture_is": {"inverted": "HSE06, DD-r²SCAN and HISS", "not inverted": "r²SCAN"}, "the_hole's_capture_is": {"inverted": "HSE06, DD-r²SCAN, HISS and r²SCAN"}, "range_of_λ_among_the_hybrids_as_percent_of_its_mean": 13}, "atoms_in_HSE06": {"orbital_that_takes_the_carrier": "By Löwdin's projections at x = 0.5 and one k-point, which can make like atoms differ, it has 44% on Sn1 (mostly p), 12% on Hf2 (mostly d) and 10% on Hf1 (mostly d), and 3% on the half of the atoms that is furthest from the defect.", "bonds_and_near_distances_that_change_most_Å_from_0_to_-1": ["O6–Sn1 2.338 → 2.893", "Hf1–Sn1 3.634 → 3.393", "O5–Sn1 2.337 → 2.518", "O3–Sn1 2.266 → 2.430", "Hf4–O6 2.236 → 2.130", "Hf3–O6 2.248 → 2.149", "Hf5–O3 2.196 → 2.105", "Hf2–Hf1 3.659 → 3.571", "Hf2–Sn1 3.077 → 3.002"], "shortest_distances_between_a_vacancy's_neighbours_Å": ["Hf–Sn 3.08 → 3.00 (3.31 in the perfect crystal)", "Hf–Sn 3.63 → 3.39 (3.91 in the perfect crystal)", "Hf–Hf 3.66 → 3.57 (3.41 in the perfect crystal)"], "columns": "atom | place at x = 0, in Å from the defect's middle | move to x = 1, in Å | moments at x = 0 and 1, in μB | Bader charges likewise", "nearest_atoms": ["Sn1 | -0.68 0.43 -0.08 | 0.19 -0.06 -0.08 | 0.00 0.39 | 1.51 1.05", "O1 | 0.10 2.22 -0.89 | 0.07 0.01 -0.03 | 0.00 0.04 | -1.35 -1.35", "Hf1 | 1.91 -2.04 -0.69 | -0.02 0.05 0.04 | 0.00 0.11 | 2.71 2.65", "O2 | -0.22 1.32 1.91 | -0.01 -0.02 -0.11 | 0.00 0.01 | -1.35 -1.35", "O3 | -1.75 -0.83 -1.64 | -0.05 -0.11 -0.10 | 0.00 0.05 | -1.38 -1.38", "Hf2 | 1.46 0.27 2.12 | 0.01 -0.02 -0.01 | 0.00 0.14 | 2.69 2.62", "O4 | 2.79 -0.91 0.94 | 0.09 -0.01 0.05 | 0.00 0.03 | -1.44 -1.44", "O5 | -2.16 -0.99 1.04 | -0.05 -0.02 0.02 | 0.00 0.03 | -1.39 -1.39", "O6 | -2.47 1.68 0.76 | -0.26 0.17 0.17 | 0.00 0.02 | -1.39 -1.39", "O7 | 1.08 -1.23 -2.44 | 0.00 -0.01 -0.02 | 0.00 0.00 | -1.38 -1.38", "O8 | 0.11 -2.94 -0.83 | 0.00 -0.01 -0.01 | 0.00 0.00 | -1.37 -1.38", "O9 | 0.28 -1.31 2.65 | 0.00 0.01 0.01 | 0.00 0.00 | -1.38 -1.38", "O10 | -2.24 1.77 -1.94 | -0.02 0.02 -0.01 | 0.00 0.02 | -1.38 -1.38", "Hf3 | -1.46 2.80 2.43 | -0.03 -0.02 -0.02 | 0.00 0.01 | 2.76 2.76", "Hf4 | -3.65 0.21 1.96 | -0.01 0.02 0.00 | 0.00 0.01 | 2.78 2.78", "Hf5 | -0.64 -2.34 -2.79 | -0.01 -0.01 -0.01 | 0.00 0.01 | 2.77 2.77"]}, "curves_in_HSE06": {"columns": "x | Q in u½Å | the cell's energy in eV above its own minimum, of Sn_Hf–v_O(0) | of Sn_Hf–v_O(-1). Brackets mark a point that the curve leaves out, as one charge's electrons are changing their state there or before it, and a dash one that wasn't obtained.", "points": ["-1.10 | -3.73 | 2.695 | –", "-0.90 | -3.06 | 1.482 | –", "-0.68 | -2.29 | 0.670 | –", "-0.43 | -1.44 | 0.217 | (1.314)", "0.00 | 0.00 | 0.000 | 0.731", "0.25 | 0.85 | 0.051 | 0.422", "0.50 | 1.69 | 0.186 | 0.191", "0.75 | 2.54 | 0.392 | 0.048", "1.00 | 3.39 | 0.666 | 0.000", "1.43 | 4.83 | 1.296 | 0.141", "1.88 | 6.37 | 2.203 | 0.598", "2.35 | 7.96 | 3.420 | 1.399", "2.84 | 9.62 | 5.024 | 2.608"]}, "host_crystal": {"primitive_cell_Å": ["5.1136 0.0000 -0.0068", "0.0000 5.1816 0.0000", "-0.8647 0.0000 5.2237"], "supercell_matrix": [[-1, 2, -1], [1, 2, 1], [2, -1, -1]], "nearest_image_Å": 12.4, "means_over_directions_in_r²SCAN": {"optical_permittivity": 4.55, "static_permittivity": 17.6, "mean_longitudinal_optical_phonon_meV": 83}, "masses_of_one_band_and_valley_in_HSE06": {"electron": {"density_of_states": 1.6, "harmonic_mean": 1.3}, "hole": {"density_of_states": 3.1, "harmonic_mean": 2.7}}}, "run_times": ["HSE06 relaxation and search for lower electronic states in our DFT code, 3 runs (143 atoms): 30 to 38 s each on one H200.", "HSE06 in our DFT code: both charges' relaxations, the points of both curves, and the searches for lower electronic states (143 atoms): 189 s on one H200.", "HSE06 relaxation of the perfect supercell, and band edges in the primitive cell, in our DFT code (144 atoms): 19 s on one H200.", "HSE06 electron–phonon couplings with the band edges in our DFT code (143 atoms): 156 s on one H200.", "DD-r²SCAN in our DFT code: both charges' relaxations, the points of both curves, and the searches for lower electronic states (143 atoms): 263 s on one H200.", "DD-r²SCAN relaxation of the perfect supercell, and band edges in the primitive cell, in our DFT code (144 atoms): 17 s on one H200.", "HISS in our DFT code: both charges' relaxations, the points of both curves, and the searches for lower electronic states (143 atoms): 322 s on one H200.", "HISS relaxation of the perfect supercell, and band edges in the primitive cell, in our DFT code (144 atoms): 49 s on one H200.", "r²SCAN in our DFT code: both charges' relaxations, the points of both curves, and the searches for lower electronic states (143 atoms): 1,062 s on 32 vCPUs (AMD EPYC).", "r²SCAN relaxation of the perfect supercell, and band edges in the primitive cell, in our DFT code (144 atoms): 20 s on 32 vCPUs (AMD EPYC)."]}